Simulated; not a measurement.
{"formula": "AuSb2", "space_group": "Pa-3", "property": "thermal expansion", "method": {"name": "the quasi-harmonic approximation to first order (Grüneisen's relation), by finite displacements in r²SCAN", "program": "The DFT code for the forces and stresses, with our own scripts for the phonons and their sums", "known_error": "In our test of r²SCAN on 24 metals, mostly elements, the mean coefficient near 300 K was typically 10% from the measured one, and nine in ten were within 27%."}, "notes": ["The phonons are frozen waves at one special wavevector, in a supercell of 24 atoms, with the crystal pulled and pushed by up to 0.8%.", "The modes and the stiffness are kept as at 0 K, so above 300 K a real crystal's coefficient usually rises further than these do.", "The full quasi-harmonic approximation, which lets the crystal soften as it swells, is no surer than the first order. Here the full approximation takes each frequency as a straight line in the strain. In our test on seven cubic crystals, a fifth to a third of its rise over the first-order value came from that simplification.", "In our test, a finer set of wavevectors typically moved the Grüneisen parameter of a group of modes by under 0.1, but by up to 0.4, and its mean frequency by up to 6%.", "The listed modes are at the volume of 0 K, and their Grüneisen parameters are for pressure from all sides. A single mode's is less sure than a group's, above all at a low frequency.", "Left out are defects, melting and other changes of phase, and any anharmonicity beyond the modes' shift with strain.", "A mean coefficient is over the directions, and at one temperature unless a range is named. The bulk moduli are Reuss's bound. Those at 0 and 300 K are the static lattice's at those temperatures' volumes, so they have only the softening that comes from swelling. The modes are grouped by frequency, and their Grüneisen parameters are weighted by heat capacity. Those, the thermal pressures and any compliances are at the volume of 0 K with zero-point motion, and the mean coefficient is the thermal pressure over three times the modulus there.", "The values leave out spin–orbit coupling."], "values": {"mean_linear_expansion_at_300_K_1e-6_per_K": 10.7, "mean_linear_expansion_by_temperature_1e-6_per_K": {"100 K": 8.5, "200 K": 10.3, "300 K": 10.7, "400 K": 10.8, "500 K": 10.9, "700 K": 11.1, "1000 K": 11.2, "1300 K": 11.3}, "mean_linear_expansion_from_300_to_1000_K_1e-6_per_K": 11.0, "fully_quasi_harmonic_expansion_at_300_K_1e-6_per_K": 11.4, "electrons_part_of_expansion_1e-6_per_K": 0.1, "mean_gruneisen_parameter_at_300_K": 1.6, "mean_frequency_by_third_of_the_modes_cm-1": {"lowest": 58, "middle": 110, "highest": 151}, "gruneisen_parameter_by_third_of_the_modes": {"lowest": 0.8, "middle": 2.1, "highest": 1.9}, "part_of_mean_expansion_by_third_of_the_modes_1e-6_per_K": {"lowest": 1.8, "middle": 4.7, "highest": 4.0}, "thermal_pressure_at_300_K_MPa_per_K": 2.6, "zero_point_swelling_percent_of_volume": 0.28, "volume_at_300_K_Å3_per_atom": 25.71, "density_at_300_K_g_per_cm3": 9.48, "static_bulk_modulus_GPa": 81, "bulk_modulus_at_0_K_GPa": 80, "bulk_modulus_at_300_K_GPa": 77, "heat_capacity_at_constant_pressure_at_300_K_J_per_K_mol_atoms": 25.0, "specific_heat_at_300_K_J_per_g_K": 0.17, "electrons_part_of_heat_capacity_J_per_K_mol_atoms": 0.3, "calculated_wavevectors": [{"at": "M", "modes_as_cm-1_and_gruneisen_parameter": [[47, 0.5], [47, 0.5], [47, 0.5], [47, 0.5], [57, 0.8], [57, 0.8], [57, 0.8], [57, 0.8], [71, 1.1], [71, 1.1], [71, 1.1], [71, 1.1], [83, 1.5], [83, 1.5], [83, 1.5], [83, 1.5], [114, 2.6], [114, 2.6], [114, 2.6], [114, 2.6], [133, 2.3], [133, 2.3], [133, 2.3], [133, 2.3], [144, 2.1], [144, 2.1], [144, 2.1], [144, 2.1], [148, 2.3], [148, 2.3], [148, 2.3], [148, 2.3], [160, 1.2], [160, 1.2], [160, 1.2], [160, 1.2]]}]}, "measured": ["The measured heat capacity is 25.34 J/(K·mol of atoms), at 298.15 K, by adiabatic calorimetry (Tyurin et al., Inorganic Materials, 2020).", "Measured: density 9.98 g/cm³ (cubic).", "Measured: density 9.91 g/cm³ (aurostibite, calculated from lattice constant, X-ray).", "Measured: heat capacity 18.5 cal/(mol K) (298 K).", "Measured: heat capacity 79.5 J/(mol K) (298 K).", "Measured: volume 24.60 Å³/atom (diffraction)."], "structure": {"cell": {"a": 6.734}, "sites": [["Au", "4a", 0, 0, 0], ["Sb", "8c", 0.3764, 0.3764, 0.3764]], "relaxed_in": "r²SCAN", "starting_structure": "a measured one from the Crystallography Open Database"}, "ground_state": {"method": "r²SCAN", "program": "dft", "energy_above_hull_meV_per_atom": 0, "magnetic_order": "none"}, "notes_on_the_results": {"notes": ["The wavevectors were chosen by the learned potentials PET-OMAD and PET-MAD, which give 10.0 and 8.1 × 10⁻⁶/K for the mean coefficient at 300 K, on structures that the potentials relaxed and DFT didn't. In our tests such a set typically missed a denser one's mean coefficient by 1%, and one time in ten by 4%.", "No mode at these wavevectors has a negative Grüneisen parameter.", "In DFT the crystal has no imaginary mode at the wavevectors that were calculated for these numbers, near the volume that zero-point motion gives it. The electrons are smeared by 0.25 eV, which can hide an instability that comes from states near the Fermi level. The crystal is stable throughout the zone in the learned potentials PET-OMAD, PET-MAD and PET-OMat, on structures that the potentials relaxed and DFT didn't.", "A separate calculation of its harmonic spectrum, by frozen waves, found no imaginary mode at its own wavevectors."]}, "run_times": {"this_property": ["The learned potential PET-OMAD, relaxation, and quasi-harmonic phonons in supercells (12-atom unit cell): 2.0 min on 4 vCPUs (AMD EPYC).", "The learned potential PET-MAD, relaxation, and quasi-harmonic phonons in supercells (12-atom unit cell): 2.1 min on 4 vCPUs (AMD EPYC).", "The learned potential PET-OMat, relaxation, and quasi-harmonic phonons in supercells (12-atom unit cell): 2.0 min on 4 vCPUs (AMD EPYC).", "r²SCAN single point, 8 runs (12 atoms, 250 k-points): 17 to 19 s each on 4 vCPUs (AMD EPYC), summing to 2.5 min.", "r²SCAN single point, 10 runs (24 atoms, 48 k-points): 26 to 37 s each on 16 vCPUs (AMD EPYC), summing to 5.3 min.", "Together these used 2.0 vCPU-hours."]}}